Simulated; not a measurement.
{"step": "CH2C(C)CH2O* → CH2C(C)CHO* + H*", "face": "Ru(10-15)", "about": "Part of a network of reactions for the thermal atomic layer deposition of Ru on itself. The slab was cut from the crystal at rev-vdW-DF2's lattice (a = 2.711, c = 4.276 Å), and is 7.2 Å thick, with its lowest 50% of atoms held. It has narrow (0001) terraces, between steps of both close-packed sorts. In rev-vdW-DF2's tests of this slab with Cl, CO and an adatom, a finer k-mesh than the energies' moved an energy of adsorption by up to 0.01 eV (0.6%), a wider cell (where the site was the same) by 0.01 eV (0.6%), and more held layers by 0.13 eV (7.0%), where the percentages are of those energies' mean size.", "method": "Plane-wave PAW DFT in our DFT code. rev-vdW-DF2 made the structures and vibrations, from starts that learned potentials proposed, and r²SCAN+rVV10, optB88-vdW and RPBE are single points on those structures. optB88-vdW is close kin to rev-vdW-DF2, so their agreement shows little, and RPBE has no dispersion, so it binds large fragments too weakly. A star marks what is adsorbed. Each fragment is alone in its cell on a clean face, where a film that grows is crowded and rough. Energies are electronic, with no zero-point energy unless they say so. The slab is Ru80, with its lowest 40 atoms held, in a cell of 1.35 nm² by 22.5 Å, with a dipole correction. Its k-mesh is 2×2 shifted for structures and 3×3 for energies, which are extrapolated from a Gaussian smearing of 0.2 eV. Each energy had a search for lower electronic states. rev-vdW-DF2's also tested for a magnet, and the other methods have spin only where it found one. Wavenumbers are with the slab held still, so by the reduced mass the stretch of a bond to one of its atoms is too low, by up to about half where that atom is much the lighter. Reactants and products are each at their lowest found, and apart, from runs that aren't among those timed here. Atoms count as bonded within 1.22 times the sum of their covalent radii plus 0.1 Å, and hollows of different stacking aren't told apart.", "search": "The learned potential PET-MAD began 18 scans and 40 guesses with the bonds half made, and refined the lowest, which it also tried at 24 other places. Another learned potential climbed from 32 copies of the lowest tops. DFT tried 4 of the lowest paths, and a lower one may exist. Moves between sites and conformers are taken to be faster than the step. One calculator jumped between all these structures, which is the likely cause of any warning on its trajectory's energy.", "known_errors": ["Against 15 barriers of small molecules on Ru, Rh, Ir and NiAl, derived from measurements (three are those of functionals that match molecular beams, one of them RPBE), the mean absolute error was 0.41 eV (46% of the mean size) in rev-vdW-DF2, 0.50 (55%) in r²SCAN+rVV10, 0.35 (39%) in optB88-vdW and 0.16 (18%) in RPBE. On average rev-vdW-DF2 put the 7 from the gas 0.56 eV (77%) too low, the 5 splittings on the surface 0.29 eV (31%) too low and the 3 recombinations 0.28 eV (22%) too high. In rev-vdW-DF2, 29 differences between them of over 0.2 eV (0.87 on average) were 58% off, and 86% had the right sign. So rev-vdW-DF2 missed our pass mark (0.2 eV and 25%, with differences under 50% off and 85% right in sign). RPBE met it. Trends between faces are barely tested. No measured case had a halogen, a precursor or a large ligand, or was on Mo or a silicide.", "A random 162 steps were searched again on PET-MAD alone, about three times as hard and from another seed. In rev-vdW-DF2 its top was over 0.1 eV lower (about 14% of a typical barrier) in 24, and that much higher in 11. Only 10 of the lower ones were converged saddles that lead to the products, and those were at most 0.5 eV lower.", "As a test of the program alone, VASP made r²SCAN+rVV10 single points on the same structures for 1099 steps of smaller fragments without spin. Its barriers differed from our DFT code's by a mean 0.004 eV (0.6% of their mean size), and by at most 0.03."], "outcome": "The top is a saddle that was converged on DFT's forces, with a negative curvature along its mode. DFT relaxations from its two sides gave the structures before and after it. Those could stop at 0.05 eV/Å, so either may be a shelf and no true minimum.", "top_above_the_reactants_eV": {"rev-vdW-DF2": 0.73, "r²SCAN+rVV10": 0.73, "optB88-vdW": 0.81, "RPBE": 0.98, "range": "0.25 eV, 31% of their mean size (0.08 eV without RPBE)"}, "reaction_energy_eV": {"rev-vdW-DF2": -0.29, "r²SCAN+rVV10": -0.38, "optB88-vdW": -0.23, "RPBE": -0.23, "range": "0.15 eV, 53% of their mean size (0.15 eV without RPBE)", "signs": "agree"}, "rates": {"about": "By transition-state theory, at kT/h over the highest in free energy of the top and the two sides, with no tunnelling, diffusion or count of equivalent paths. Where two fragments meet, a constant is per site, and is to be multiplied by both coverages. The adsorbate's atoms vibrate harmonically on a rigid slab, with imaginary modes and those under 50 cm⁻¹ raised to that, which understates the entropy of what is loosely bound.", "°C": [200, 300, 400], "forward": {"rev-vdW-DF2_zero_point_change_to_the_top_eV": -0.22, "rev-vdW-DF2_prefactor_over_the_top_at_300_°C_per_s": "3.2e+12", "log10_rate_constant_per_s": {"rev-vdW-DF2": [6.9, 8.0, 8.7], "r²SCAN+rVV10": [6.9, 7.9, 8.7], "optB88-vdW": [6.1, 7.2, 8.1], "RPBE": [4.3, 5.8, 6.8], "range": [2.6, 2.2, 1.9], "range_without_RPBE": [0.8, 0.8, 0.6]}}, "backward": {"rev-vdW-DF2_zero_point_change_to_the_top_eV": -0.07, "rev-vdW-DF2_prefactor_over_the_top_at_300_°C_per_s": "4.0e+12", "log10_rate_constant_per_s": {"rev-vdW-DF2": [2.4, 4.2, 5.5], "r²SCAN+rVV10": [1.4, 3.4, 4.8], "optB88-vdW": [2.2, 4.0, 5.3], "RPBE": [0.4, 2.5, 4.0], "range": [2.0, 1.7, 1.5], "range_without_RPBE": [1.0, 0.8, 0.7]}}}, "in_rev-vdW-DF2": {"apart": {"CH2C(C)CH2O*": "C to 3 Ru; C to 1 Ru (×2); O to 1 Ru", "CH2C(C)CHO*": "C to 3 Ru; C to 2 Ru; C to 1 Ru (×2); O to 1 Ru", "H*": "H to 2 Ru"}, "along_the_path": {"before": {"eV_against_the_top_on_the_structures_mesh": -0.47, "parting_C6–H8_Å": 1.1, "bonded": "C to 3 Ru; C to 2 Ru; H to 1 Ru; O to 2 Ru"}, "top": {"eV_against_the_top_on_the_structures_mesh": 0.0, "parting_C6–H8_Å": 1.45, "bonded": "C to 3 Ru; C to 1 Ru; C to 2 Ru; H to 1 Ru; O to 1 Ru"}, "after": {"eV_against_the_top_on_the_structures_mesh": -0.83, "parting_C6–H8_Å": 3.68, "bonded": "C to 3 Ru; C to 1 Ru; C to 2 Ru; H to 3 Ru; O to 1 Ru"}}, "at_the_top": {"bonds_to_the_slab_Å": {"C1–Ru(s)": [1.98, 2.06, 2.07], "C2–Ru(s)": [2.35], "C3–Ru(s)": [2.17, 2.41], "H8–Ru(s)": [1.95], "O9–Ru(s)": [2.07]}, "own_bonds_Å": {"C1–C2": 1.44, "C2–C3": 1.46, "C3–H4": 1.1, "C3–H5": 1.13, "C2–C6": 1.52, "C6–H7": 1.11, "C6–O9": 1.31}, "bader_charge_e": -1.19, "bader_charges_e": {"C1": -0.51, "C2": -0.09, "C3": -0.25, "H4": 0.05, "H5": 0.01, "C6": 0.71, "H7": 0.05, "H8": -0.11, "O9": -1.06}, "work_function_eV": {"clean": 4.87, "with_it": 4.62}, "d_band_centre_of_the_bonded_atoms_when_clean_eV": -1.44, "largest_move_of_a_slab_atom_Å": 0.14, "wavenumbers_cm-1": "926i 159 177 258 293 316 356 414 445 497 517 596 643 809 866 877 950 965 1135 1168 1230 1275 1325 1363 2603 2898 3002", "structure_Å": "C1 0.00 0.00 -0.03; C2 0.85 -0.65 0.94; C3 1.94 0.10 1.53; H4 2.41 -0.29 2.44; H5 1.71 1.20 1.68; C6 0.56 -2.04 1.48; H7 0.84 -2.15 2.54; H8 1.69 -2.78 0.96; O9 -0.53 -2.68 1.15; Ru(s) 0.31 1.49 -1.42; Ru(s) 0.61 -1.26 -1.55; Ru(s) -1.87 -0.13 -0.65; Ru(s) 2.94 -0.93 -0.10; Ru(s) 2.63 1.74 -0.10; Ru(s) 3.06 -3.64 -0.12; Ru(s) -1.45 -2.82 -0.70"}}, "run_times": ["a search for a fragment's poses with the learned potential PET-MAD (89 atoms): 707 s on 16 vCPUs (Intel Xeon).", "a search for a step's saddles with the learned potential PET-MAD (89 atoms): 1,005 s on 16 vCPUs (Intel Xeon).", "rev-vdW-DF2 search for a saddle and its ends in our DFT code, with the learned potential PET-MAD choosing the steps, 2 runs (89 atoms): 1,543 to 2,639 s each on 16 vCPUs (AMD EPYC, Intel Xeon).", "rev-vdW-DF2 relaxation of a slab in our DFT code (80 atoms): 45 s on 16 vCPUs (AMD EPYC).", "rev-vdW-DF2 single point on a slab in our DFT code, with a search for lower electronic states, 3 runs (80 to 89 atoms): 29 to 478 s each on 16 vCPUs (AMD EPYC).", "r²SCAN+rVV10 single point on a slab in our DFT code, with a search for lower electronic states, 2 runs (80 to 89 atoms): 156 to 727 s each on 16 vCPUs (AMD EPYC, Intel Xeon).", "optB88-vdW single point on a slab in our DFT code, with a search for lower electronic states, 2 runs (80 to 89 atoms): 54 to 123 s each on 16 vCPUs (AMD EPYC, Intel Xeon).", "RPBE single point on a slab in our DFT code, with a search for lower electronic states, 2 runs (80 to 89 atoms): 37 to 177 s each on 16 vCPUs (AMD EPYC, Intel Xeon).", "searches for saddles and their ends with a learned potential, and not DFT (89 atoms): 20 s on one shared H100.", "rev-vdW-DF2 force constants of an adsorbate by finite differences in our DFT code, 2 runs (89 atoms): 1,642 to 2,066 s each on 16 vCPUs (Intel Xeon)."]}